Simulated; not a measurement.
{"formula": "Rb2BeTe2", "space_group": "Ibam", "property": "spin–orbit splittings at the band edges", "method": {"name": "r²SCAN with spin–orbit coupling", "program": "dft", "known_error": "In our tests on 11 semiconductors with no atom heavier than tellurium, r²SCAN's split-off energies were typically 5% under the measured ones (in Carrier and Wei, arXiv:cond-mat/0403409), while its gaps are usually too narrow, and its spin splittings have had only one test against measurement (Sakano et al., arXiv:1205.3005)."}, "notes": ["The bands, and so the gap, were made self-consistent with spin–orbit coupling, with no atom moved.", "The crystal has an inversion, which with time reversal keeps every level twofold, so no band's spins are split.", "Coordinates of k are in the reciprocal axes of the conventional cell.", "The remaining notes are on the crystal's structure and ground state.", "The gap in r²SCAN+rVV10 is typically 20 to 30% too narrow, by our tests.", "With spin–orbit coupling a gap in r²SCAN+rVV10 is usually too narrow, so it needn't be nearer the real one than the gap without."], "values": {"r²SCAN_gap_without_the_coupling_eV": 2.88, "r²SCAN_gap_with_the_coupling_eV": 2.77, "valence_top_at": "near k = (0, 0, 0.23)", "conduction_bottom_at": "near k = (0, 0.99, 0.39)", "valence_spin_splitting_meV": 0, "valence_spin_splitting_coefficient_α_eV_Å": 0, "conduction_spin_splitting_meV": 0, "conduction_spin_splitting_coefficient_α_eV_Å": 0}, "structure": {"cell": {"a": 7.391, "b": 14.279, "c": 6.708}, "sites": [["Rb", "8j", 0.1736, 0.3561, 0], ["Be", "4a", 0, 0, 0.25], ["Te", "8j", 0.1727, 0.0969, 0]], "relaxed_in": "r²SCAN+rVV10", "starting_structure": "a calculated one, made by putting other elements into a structure from the Materials Project or the Crystallography Open Database and relaxing it with the learned potential PET-OMat"}, "ground_state": {"method": "r²SCAN+rVV10", "program": "dft", "energy_above_hull_meV_per_atom": 0, "magnetic_order": "none"}, "notes_on_the_results": {"notes": ["Without the coupling, neither edge is a threefold level that lies clear of the other bands, so no split-off energy is given."]}, "run_times": {"this_property": ["r²SCAN single point, 2 runs (10 atoms): 6 s (32 k-points) and 13 s (120 k-points) on 4 vCPUs (AMD EPYC).", "r²SCAN single point with band energies, 3 runs (10 atoms, 32 k-points): from 12 s (bands at 11 k-points) to 26 s (bands at 61 k-points) on 4 vCPUs (AMD EPYC), summing to 58 s.", "r²SCAN+SOC single point with band energies (10 atoms, 32 k-points, with a search for the band edges over many further k-points): 18 s on 16 vCPUs (AMD EPYC).", "Together these used 9.9 vCPU-minutes."]}}